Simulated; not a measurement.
{"formula": "Sr2Ti2As2OF2", "space_group": "I4/mmm", "property": "a calculation that gave no result", "of": {"calculation": "a fit to the energies of spin orders", "settings": {"transition": "Néel"}}, "method": {"name": "a fit to the energies of spin orders, for the crystal as relaxed in r²SCAN", "program": "The DFT code for the ground state"}, "notes": ["The remaining notes are on the crystal's structure and ground state.", "r²SCAN can choose the wrong magnetic order, or give one to a crystal that really has none."], "caution": "The crystal's structure or ground state is in some doubt; see the notes after the results.", "structure": {"cell": {"a": 4.048, "c": 19.505}, "sites": [["Sr", "4e", 0, 0, 0.1774], ["Ti", "4c", 0, 0.5, 0], ["As", "4e", 0, 0, 0.4081], ["O", "2a", 0, 0, 0], ["F", "4d", 0, 0.5, 0.25]], "relaxed_in": "r²SCAN", "starting_structure": "a calculated one from the Materials Project"}, "ground_state": {"method": "r²SCAN", "program": "dft", "energy_above_hull_meV_per_atom": 0, "magnetic_order": "antiferromagnetic"}, "notes_on_the_results": {"notes": ["The calculation in r²SCAN gave no ordering temperature. The couplings were to be fitted to the energies of collinear orders. 13 runs were made, in cells of up to 36 atoms, of which 6 are left out, for moments that changed their sizes or directions. The k-meshes have 32 to 100 points. That leaves too few to fix the couplings, so there are no values. Spins that turn over or change size with their order don't follow a Heisenberg model.", "The remaining notes are on the crystal's structure and ground state.", "In its magnetic order, a distortion shifts atoms by up to 0.03 Å, which is averaged out in the structure that is given.", "Without a U, the gap in r²SCAN of a compound with moments on an open d shell can be several times too narrow."]}, "run_times": {"this_calculation": ["r²SCAN single point, 6 runs (spin-polarised): from 16 s (18 atoms, 60 k-points) to 71 s (36 atoms, 32 k-points) on 16 vCPUs, summing to 5.0 min.", "r²SCAN single point, 12 runs (spin-polarised): from 9 s (9 atoms, 100 k-points) to 71 s (18 atoms, 75 k-points) on 4 vCPUs (AMD EPYC), summing to 8.2 min.", "Together these used 1.9 vCPU-hours."]}}